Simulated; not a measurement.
{"title": "First ligand exchange, on hydroxylated α-Al₂O₃(0001), with 15.3 bridging OH per nm²: Al(iBu)₃ binds at O–H and loses iBu as isobutane", "sort": "first ligand exchange", "process": "Steps of this sort occur in a precursor's half-cycle of atomic layer deposition. These molecules and this surface are one of many combinations that were calculated for comparison, and need not be a working process.", "equation": "O–H* + Al(iBu)₃ → O–Al(iBu)₂* + isobutane", "notation": "A star marks what is bound to the surface. iBu is isobutyl.", "surface": "hydroxylated α-Al₂O₃(0001), with 15.3 bridging OH per nm²", "molecules": ["Al(iBu)₃, triisobutylaluminium (TIBA)", "isobutane"], "series": [{"series": "on several surfaces: Al(iBu)₃ binds at X–H and loses iBu as isobutane", "what_changes": "the surface", "here": "hydroxylated α-Al₂O₃(0001), with 15.3 bridging OH per nm²"}, {"series": "on hydroxylated α-Al₂O₃(0001), with 15.3 bridging OH per nm²: AlL₃ binds at O–H and loses L as HL", "what_changes": "the ligand L", "here": "iBu"}, {"series": "on hydroxylated α-Al₂O₃(0001), with 15.3 bridging OH per nm²: Al(iBu)₃ loses one iBu after another, the first as it arrives from the gas", "what_changes": "the number of ligands already lost", "here": 0}], "method": {"slab": "The slab was cut from the bulk crystal, with 4 Al–O₃–Al layers, of which the lowest is held. Each outer Al was replaced by three H. Its back is bare and relaxed. The cell has r²SCAN+rVV10's own lattice constants. For this record DFT relaxed all but the 35 held atoms of the slab's 154 (Al₄₉H₂₁O₈₄), in a periodic cell of 12.58 by 12.58 Å at 120° (1.37 nm²) that is 25 Å high. Any DFT that went into making the slab beforehand, as for its lattice constants, was done in our DFT code, another plane-wave PAW code.", "dft": "Plane-wave PAW DFT in VASP 6.6.1, with a cutoff of 500 eV, the Γ point alone, Gaussian smearing of 0.01 eV and a dipole correction. Each gas is one molecule in a box, at the same cutoff. The PAW datasets are VASP's Al, C_GW_new, H_GW and O_GW_new, whose projectors are applied in real space on slabs. Structures were converged on r²SCAN+rVV10's own forces, to 0.03 eV/Å unless a doubt says otherwise, by our optimiser, in which a learned potential only chooses the next point. Each energy is then a single point from a fresh start, with its total moment held at a whole number. Where a closed shell on a slab had orbitals that polarise easily, or a narrow gap, a start with opposed moments was tried too, and a triplet if that won, if the gap was narrow or, in r²SCAN+rVV10, if one atom had filled and empty levels close together. A molecule with a small gap was tried at other total moments. Other methods began from r²SCAN+rVV10's moments, and on a slab kept an open shell's total. The lowest state is given, and that search can miss a lower one. The values in HSE06-D3(BJ), rev-vdW-DF2 and RPBE are such single points on r²SCAN+rVV10's structures, and not those methods' own minima or saddles. RPBE has no dispersion term, so can put a state that dispersion binds, as it does a large adsorbed molecule, far too high. Short launches in RPBE start each run, seed its spins, and print the charges of r²SCAN+rVV10's orbitals, which they then hold still. Their energies and forces, of which VASP can warn, aren't used.", "search": "Paths were searched with the potential PET-MAD (PET-MAD-S 1.6, learned from r²SCAN without spin), with D3(BJ) added. From 28 choices of reacting atoms it relaxed 255 poses with the bonds half made, tried to climb from 33 of them to saddles, and drove the bonds from 20 other starts, and found 37 paths, repeats included. The choices were of these sorts: at an OH bonded to two Al, with that group's own hydrogen; at an OH bonded to two Al, with the proton of a neighbour, an OH bonded to two Al; at an OH bonded to two Al, with that group's own hydrogen, from a start that also touches an OH bonded to two Al. A second learned potential made 192 further searches for saddles and relaxed 200 poses of the adsorbed gas. 9 of the lowest paths were then tried in DFT. Each saddle has a negative curvature in DFT, and was followed down on both sides. A lower path, or another reaction altogether, may exist. Any barrier between the gas and the path's start wasn't searched for in DFT.", "zero_point_terms": "They are harmonic, from the vibrations of 19 atoms at and around the reacting bonds, with all the others held. Each is for r²SCAN+rVV10's own states, and needn't suit a method whose value is between others. None is given for a value whose free molecule isn't wholly among those atoms. DFT's are from central differences of 0.03 Å, which soften the turning of an X–H, so that a free H₂'s or HF's reads up to about 200i cm⁻¹. "}, "known_errors": ["This sort of step missed our check against measurements. Against 4 measured apparent activation energies, of silanes with silica's OH and of water with Al–CH₃, with zero-point terms added, r²SCAN+rVV10 was off by 0.27 eV on average (31% of their mean size), and too low in 2. On the same structures the error was 0.26 eV (30%) in HSE06-D3(BJ), 0.28 eV (33%) in rev-vdW-DF2, 0.48 eV (56%) in RPBE. Of 5 differences over 0.3 eV between those cases, r²SCAN+rVV10 had the right sign in 3, and was off by 0.45 eV (55%) on average. One reference was measured in supercritical CO₂, and one is our slope through two measured rates. No barrier of a metal precursor, or on a nitride, was checked. As a rough test of energies, one molecule's ligand exchanges in r²SCAN+rVV10 released this share of a whole cycle's measured heat, which includes the film's condensation: 72% for Al₂O₃. These checks, and any counts of repeated searches, are from calculations in our DFT code, another code. On our DFT code's structures for 81 cases, VASP's barriers and energies differed from that code's by a mean 0.016 eV in r²SCAN+rVV10 (1.4% of their mean size), by 0.009 eV or less in HSE06-D3(BJ) and RPBE (under 1%), and by 0.031 eV in rev-vdW-DF2 (3%). In the 38 quickest of 64 cases that were repeated whole, r²SCAN+rVV10's values differed by a median 0.013 eV (1%). But three of those searches ended with another path or site, and had values up to fourfold, or 1.5 eV, apart.", "In 97 random steps of this kind, searched with one potential, a second search with twice the tries found a path more than 0.1 eV lower, or one with no barrier, in 16, where barriers averaged 0.9 eV. Three slower ones hadn't ended, and neither search can find a mechanism that wasn't among its routes.", "In our DFT code, a finer k-mesh moved barriers and reaction energies by under 0.01 eV on average (under 1%), and by 0.17 eV at most.", "Energies are electronic ones, extrapolated to no smearing, with no zero-point, thermal or entropy terms and no spin–orbit coupling. They hold for this slab and coverage, and the slab's size wasn't varied for this case."], "reacting_bonds": {"site_and_mechanism": "at an OH bonded to two Al, with that group's own hydrogen, from a start that also touches an OH bonded to two Al", "bonds_to_form": ["H135–C172", "Al155–O114"], "bonds_to_break": ["O114–H135", "Al155–C172"], "pairs_that_the_search_drew_together": ["Al155–O128"]}, "outcome": "One saddle was found on the path.", "values": [{"quantity": "barrier", "definition": "The energy of the saddle less that of the path's start.", "eV": {"r²SCAN+rVV10": 0.81, "HSE06-D3(BJ)": 0.85, "rev-vdW-DF2": 0.78, "RPBE": 0.96}, "agreement": "The slab's 3 methods with dispersion span 0.07 eV, or 9% of r²SCAN+rVV10's value.", "zero_point_term_to_add_eV": {"r²SCAN+rVV10": -0.11}}, {"quantity": "saddle's energy from the gas", "definition": "The energy of the saddle less that of the reactants apart. It's negative where the saddle lies below the gas's level.", "eV": {"r²SCAN+rVV10": -1.03, "HSE06-D3(BJ)": -1.1, "rev-vdW-DF2": -0.81, "RPBE": 1.55}, "agreement": "The slab's 3 methods with dispersion agree on the sign, and span 0.29 eV, or 28% of r²SCAN+rVV10's value. RPBE, without dispersion, has the opposite sign to r²SCAN+rVV10."}, {"quantity": "reverse barrier", "definition": "The energy of the saddle less that of the path's end.", "eV": {"r²SCAN+rVV10": 2.31, "HSE06-D3(BJ)": 2.37, "rev-vdW-DF2": 2.3, "RPBE": 2.77}, "agreement": "The slab's 3 methods with dispersion span 0.07 eV, or 3% of r²SCAN+rVV10's value.", "zero_point_term_to_add_eV": {"r²SCAN+rVV10": -0.12}}, {"quantity": "largest rise", "definition": "Each method's own largest rise from one state to a later one, between the reactants and the products, among the states that it calculated. In r²SCAN+rVV10 it's from the path's start to the saddle.", "eV": {"r²SCAN+rVV10": 0.81, "HSE06-D3(BJ)": 0.85, "rev-vdW-DF2": 0.78, "RPBE": 1.55}, "agreement": "The slab's 3 methods with dispersion span 0.07 eV, or 9% of r²SCAN+rVV10's value.", "zero_point_term_to_add_eV": {"r²SCAN+rVV10": -0.11}}, {"quantity": "adsorption energy", "definition": "The energy of the path's start less that of the reactants apart. It's negative where the gas binds, before it reacts. Only places near the reacting sites were searched.", "eV": {"r²SCAN+rVV10": -1.85, "HSE06-D3(BJ)": -1.95, "rev-vdW-DF2": -1.59, "RPBE": 0.58}, "agreement": "The slab's 3 methods with dispersion agree on the sign, and span 0.36 eV, or 19% of r²SCAN+rVV10's value. RPBE, without dispersion, has the opposite sign to r²SCAN+rVV10."}, {"quantity": "reaction energy", "definition": "The energy of the products apart less that of the reactants apart. It's negative where the step releases energy. The surface after was relaxed from this path's end, and may not be in its lowest form.", "eV": {"r²SCAN+rVV10": -2.87, "HSE06-D3(BJ)": -2.96, "rev-vdW-DF2": -2.67, "RPBE": -1.48}, "agreement": "The slab's 3 methods with dispersion agree on the sign, and span 0.29 eV, or 10% of r²SCAN+rVV10's value. RPBE, without dispersion, has the same sign as r²SCAN+rVV10."}, {"quantity": "reaction energy to the lowest product found", "definition": "The same equation's energy, to the lowest product of a separate search over sites and conformers, which a learned potential proposed and DFT relaxed. No path to that product was calculated. This case's series take this value. Its route or site, before it relaxed: with the Al set on three O of the face's, in a search over the places beside its anchor. In it O121 is bonded to Al155, Al107 and Al100; Al155 is bonded to O121, O128, C185 and C172.", "eV": {"r²SCAN+rVV10": -3.03, "HSE06-D3(BJ)": -3.11, "rev-vdW-DF2": -2.81, "RPBE": -1.6}, "agreement": "The slab's 3 methods with dispersion agree on the sign, and span 0.30 eV, or 10% of r²SCAN+rVV10's value. RPBE, without dispersion, has the same sign as r²SCAN+rVV10."}, {"quantity": "reaction energy before anything leaves", "definition": "The energy of the path's end less that of the reactants apart.", "eV": {"r²SCAN+rVV10": -3.34, "HSE06-D3(BJ)": -3.47, "rev-vdW-DF2": -3.11, "RPBE": -1.22}, "agreement": "The slab's 3 methods with dispersion agree on the sign, and span 0.36 eV, or 11% of r²SCAN+rVV10's value. RPBE, without dispersion, has the same sign as r²SCAN+rVV10."}, {"quantity": "desorption energy of what leaves", "definition": "The energy of the products apart less that of the path's end. It includes the surface's relaxation afterwards, and no barrier to it was searched for.", "eV": {"r²SCAN+rVV10": 0.47, "HSE06-D3(BJ)": 0.51, "rev-vdW-DF2": 0.44, "RPBE": -0.26}, "agreement": "The slab's 3 methods with dispersion agree on the sign, and span 0.07 eV, or 15% of r²SCAN+rVV10's value. RPBE, without dispersion, has the opposite sign to r²SCAN+rVV10."}], "rate_constants": {"about": "log₁₀ of rates in s⁻¹ over one saddle at one site, by harmonic transition-state theory. Each takes its method's energies, and r²SCAN+rVV10's quantum vibrations of the atoms that the zero-point terms cover, with those under 50 cm⁻¹ raised to that. The spread is that of the methods with dispersion. It isn't the whole error, since tunnelling, other paths, anharmonic motion and the other atoms' entropy are left out. None is given where a barrier is too low for the theory, or from a molecule that the method binds by under 3kT. They haven't been checked against measurements, and aren't rates of growth or etching.", "tables": [{"of": "From the path's start over the saddle. The molecule can desorb instead, so this doesn't rank gases by how readily they react.", "rates": [{"celsius": 100, "log10_per_second": {"r²SCAN+rVV10": 3.3, "HSE06-D3(BJ)": 2.8, "rev-vdW-DF2": 3.7, "RPBE": null}, "spread_in_decades": 0.9}, {"celsius": 200, "log10_per_second": {"r²SCAN+rVV10": 5.3, "HSE06-D3(BJ)": 5.0, "rev-vdW-DF2": 5.7, "RPBE": null}, "spread_in_decades": 0.7}, {"celsius": 300, "log10_per_second": {"r²SCAN+rVV10": 6.7, "HSE06-D3(BJ)": 6.4, "rev-vdW-DF2": 7.0, "RPBE": null}, "spread_in_decades": 0.6}, {"celsius": 400, "log10_per_second": {"r²SCAN+rVV10": 7.6, "HSE06-D3(BJ)": 7.4, "rev-vdW-DF2": 7.9, "RPBE": null}, "spread_in_decades": 0.5}]}, {"of": "Backwards from the path's end over the saddle. The molecule can desorb instead, so this doesn't rank gases by how readily they react.", "rates": [{"celsius": 100, "log10_per_second": {"r²SCAN+rVV10": -17.2, "HSE06-D3(BJ)": -18.0, "rev-vdW-DF2": -17.0, "RPBE": null}, "spread_in_decades": 1.0}, {"celsius": 200, "log10_per_second": {"r²SCAN+rVV10": -10.9, "HSE06-D3(BJ)": -11.5, "rev-vdW-DF2": -10.8, "RPBE": null}, "spread_in_decades": 0.7}, {"celsius": 300, "log10_per_second": {"r²SCAN+rVV10": -6.8, "HSE06-D3(BJ)": -7.3, "rev-vdW-DF2": -6.7, "RPBE": null}, "spread_in_decades": 0.6}, {"celsius": 400, "log10_per_second": {"r²SCAN+rVV10": -3.9, "HSE06-D3(BJ)": -4.4, "rev-vdW-DF2": -3.9, "RPBE": null}, "spread_in_decades": 0.5}]}]}, "notes": ["DFT's first path began at +1.50 eV from the reactants apart in r²SCAN+rVV10, had no saddle, and left the barrier unknown. It then tried the proposed paths that have saddles. This record gives the second path. The first's last energy is -2.72 eV.", "HSE06-D3(BJ)'s exact exchange is on VASP's coarser grid (PRECFOCK = Fast). "], "states": {"about": "All of these are r²SCAN+rVV10's, unless a key names another method. An atom's number is its place in the cell, and a bonded neighbour is any atom within about 1.3 times the sum of the covalent radii, which at a saddle can be a mere contact. Energies count from the surface before the step, with any arriving gas far away. An imaginary wavenumber is from DFT's curvature along a direction that the optimiser's model gave, so its size is roughly a lower limit. Stiff vibrations are the harmonic ones above 1300 cm⁻¹, of the atoms around the reacting bonds alone. A slab's gap and edges are those of the whole thin slab at its k-points, surface states and underside included, so they aren't the material's own. Where a molecule has no bound empty level, its LUMO is a state of its box. The dipole is the whole cell's, and is positive where its positive end is on top. Bader's charges are from VASP's smooth valence density, in basins that critic2 found, and in tests lay up to 0.23 e from those of our DFT code (about 6% of Si's, and 10% of H's). ", "in_order": [{"state": "the surface before the step", "is": "a minimum", "lengths_Å": {"O114–H135": 0.96}, "stiff_vibrations_per_cm": [3583, 3807], "bonded_neighbours_Å": {"O114": "H135 0.96, Al110 1.83, Al100 1.94", "O128": "H151 0.97, Al109 1.82, Al100 1.92", "H135": "O114 0.96"}, "bader_charges_e": {"O114": -1.45, "O128": -1.53, "H135": 0.61}, "gap_eV": {"r²SCAN+rVV10": 4.97, "HSE06-D3(BJ)": 5.65}, "band_edges_from_the_vacuum_eV": {"r²SCAN+rVV10": {"highest_filled": -5.57, "lowest_empty": -0.6}, "HSE06-D3(BJ)": {"highest_filled": -6.32, "lowest_empty": -0.67}}, "dipole_e_Å": 0.85}, {"state": "the arriving gas", "is": "a molecule of AlC₁₂H₂₇", "lengths_Å": {"Al155–C172": 1.96}, "bonded_neighbours_Å": {"Al155": "C172 1.96, C159 1.97, C185 1.97", "C172": "H181 1.10, H180 1.10, C170 1.54, Al155 1.96"}, "bader_charges_e": {"Al155": 2.22, "C172": -0.65}, "homo_lumo_gap_eV": {"r²SCAN+rVV10": 5.05, "HSE06-D3(BJ)": 5.78}}, {"state": "the path's start", "is": "a minimum", "energy_eV": -1.85, "lengths_Å": {"H135–C172": 2.73, "Al155–O114": 1.96, "O114–H135": 0.98, "Al155–C172": 2.02, "Al155–O128": 3.1}, "bonded_neighbours_Å": {"O114": "H135 0.98, Al110 1.90, Al155 1.96, Al100 2.20", "O128": "H151 0.98, Al109 1.82, Al100 1.89", "H135": "O114 0.98", "Al155": "O114 1.96, C185 2.02, C172 2.02, C159 2.03", "C172": "H181 1.10, H180 1.10, C170 1.54, Al155 2.02"}, "bader_charges_e": {"O114": -1.54, "O128": -1.52, "H135": 0.65, "Al155": 2.31, "C172": -0.57, "sum over the atoms from the gas": 0.05}, "gap_eV": {"r²SCAN+rVV10": 4.32, "HSE06-D3(BJ)": 4.92}, "dipole_e_Å": 0.11}, {"state": "the saddle", "is": "a saddle", "energy_eV": -1.03, "lengths_Å": {"H135–C172": 1.59, "Al155–O114": 1.94, "O114–H135": 1.11, "Al155–C172": 2.26, "Al155–O128": 2.17}, "angles_deg": {"O114–H135–C172": 156, "Al155–C172–H135": 55, "H135–O114–Al155": 71, "C172–Al155–O114": 78}, "imaginary_wavenumber_per_cm": 846, "bonded_neighbours_Å": {"O114": "H135 1.11, Al110 1.85, Al155 1.94, Al100 2.00", "O128": "H151 0.98, Al109 1.88, Al100 2.03, Al155 2.17", "H135": "O114 1.11, Al155 1.89", "Al155": "H135 1.89, O114 1.94, O128 2.17, C185 2.00, C159 2.03, C172 2.26", "C172": "H181 1.10, H180 1.10, C170 1.55, Al155 2.26"}, "bader_charges_e": {"O114": -1.57, "O128": -1.55, "H135": 0.54, "Al155": 2.35, "C172": -0.47}, "gap_eV": {"r²SCAN+rVV10": 4.22, "HSE06-D3(BJ)": 4.75}, "dipole_e_Å": 0.25}, {"state": "the path's end", "is": "a minimum", "energy_eV": -3.34, "lengths_Å": {"H135–C172": 1.1, "Al155–O114": 1.78, "O114–H135": 4.19, "Al155–C172": 4.4, "Al155–O128": 1.88}, "bonded_neighbours_Å": {"O114": "Al155 1.78, Al110 1.81, Al100 1.89", "O128": "H151 0.99, Al155 1.88, Al109 1.88, Al100 2.29", "H135": "C172 1.10", "Al155": "O114 1.78, O128 1.88, C185 2.00, C159 2.02", "C172": "H181 1.09, H180 1.10, H135 1.10, C170 1.53"}, "bader_charges_e": {"O114": -1.65, "O128": -1.56, "H135": -0.04, "Al155": 2.37, "C172": 0.05}, "gap_eV": {"r²SCAN+rVV10": 4.53, "HSE06-D3(BJ)": 5.09}, "dipole_e_Å": 0.4}, {"state": "the surface after the step", "is": "a minimum", "lengths_Å": {"Al155–O114": 1.78, "Al155–O128": 1.88}, "stiff_vibrations_per_cm": [1441, 1451, 2938, 2944, 2972, 2980, 3235], "bonded_neighbours_Å": {"O114": "Al155 1.78, Al110 1.81, Al100 1.89", "O128": "H151 0.99, Al155 1.88, Al109 1.88, Al100 2.29", "Al155": "O114 1.78, O128 1.88, C185 2.00, C159 2.01"}, "bader_charges_e": {"O114": -1.65, "O128": -1.57, "Al155": 2.37}, "gap_eV": {"r²SCAN+rVV10": 4.52, "HSE06-D3(BJ)": 5.06}, "band_edges_from_the_vacuum_eV": {"r²SCAN+rVV10": {"highest_filled": -5.53, "lowest_empty": -1.01}, "HSE06-D3(BJ)": {"highest_filled": -6.09, "lowest_empty": -1.03}}, "dipole_e_Å": 0.37}, {"state": "the leaving gas", "is": "a molecule of C₄H₁₀", "lengths_Å": {"H135–C172": 1.09}, "stiff_vibrations_per_cm": [1331, 1392, 1485, 1487, 2992, 3009, 3079, 3089], "bonded_neighbours_Å": {"H135": "C172 1.09", "C172": "H135 1.09, H180 1.09, H181 1.10, C170 1.53"}, "bader_charges_e": {"H135": -0.02, "C172": 0.06}, "homo_lumo_gap_eV": {"r²SCAN+rVV10": 7.72, "HSE06-D3(BJ)": 8.11}}]}, "structures": {"about": "Positions in Å of the reacting groups and the atoms that hold them, with the vacuum along +z. The slab is periodic in its plane, so two bonded atoms may be printed a cell apart. The minima and saddles are r²SCAN+rVV10's.", "the path's start": "Al100 1.80 5.15 11.36; Al109 3.58 3.14 11.72; Al110 2.74 7.81 11.71; O114 1.63 6.77 12.85; O128 3.17 4.69 12.58; H135 0.85 7.37 12.82; H151 3.93 5.30 12.60; Al155 1.90 6.48 14.77; C156 -0.85 4.02 15.57; C157 0.44 4.23 16.36; C158 0.73 2.99 17.20; C159 1.62 4.59 15.45; H160 -1.71 3.84 16.22; H161 -1.08 4.88 14.93; H162 -0.72 3.13 14.94; H163 0.26 5.07 17.05; H164 1.62 3.13 17.82; H165 0.90 2.13 16.55; H166 -0.11 2.74 17.87; H167 1.81 3.74 14.78; H168 2.52 4.57 16.10; C169 1.30 9.47 16.97; C170 0.49 9.14 15.72; C171 -0.88 9.80 15.83; C172 0.40 7.61 15.51; H173 2.32 9.07 16.92; H174 1.37 10.55 17.12; H175 0.82 9.04 17.86; H176 1.04 9.59 14.87; H177 -0.80 10.88 15.98; H178 -1.51 9.65 14.94; H179 -1.43 9.38 16.69; H180 -0.50 7.39 14.90; H181 0.14 7.17 16.48; C182 5.97 7.23 16.53; C183 5.07 6.55 15.49; C184 5.08 5.04 15.71; C185 3.65 7.15 15.51; H186 6.99 6.83 16.50; H187 6.02 8.31 16.36; H188 5.58 7.07 17.54; H189 5.55 6.73 14.52; H190 4.47 4.52 14.96; H191 6.10 4.64 15.68; H192 4.67 4.78 16.70; H193 3.32 7.12 16.57; H194 3.74 8.24 15.32", "the saddle": "Al100 1.78 5.19 11.37; Al109 3.58 3.12 11.73; Al110 2.70 7.79 11.73; O114 1.70 6.63 12.76; O128 3.23 4.69 12.70; H135 1.09 6.97 13.63; H151 4.03 5.25 12.58; Al155 2.32 5.75 14.37; C156 -0.62 3.73 15.77; C157 0.79 3.81 16.34; C158 1.07 2.56 17.18; C159 1.83 3.98 15.23; H160 -1.38 3.65 16.55; H161 -0.86 4.61 15.15; H162 -0.70 2.83 15.14; H163 0.83 4.68 17.02; H164 2.06 2.61 17.64; H165 1.03 1.67 16.55; H166 0.33 2.43 17.98; H167 1.71 3.12 14.55; H168 2.82 3.79 15.67; C169 1.42 8.71 16.93; C170 0.65 8.51 15.62; C171 -0.77 9.05 15.84; C172 0.64 7.04 15.15; H173 2.47 8.40 16.84; H174 1.40 9.76 17.24; H175 0.97 8.11 17.72; H176 1.15 9.14 14.87; H177 -0.77 10.10 16.15; H178 -1.40 8.98 14.95; H179 -1.27 8.47 16.62; H180 -0.38 6.79 14.80; H181 0.72 6.42 16.05; C182 6.03 7.02 16.55; C183 5.28 6.22 15.48; C184 5.46 4.72 15.74; C185 3.80 6.60 15.42; H186 7.09 6.76 16.59; H187 5.95 8.09 16.36; H188 5.61 6.83 17.54; H189 5.76 6.46 14.52; H190 4.92 4.13 14.99; H191 6.52 4.42 15.73; H192 5.06 4.44 16.72; H193 3.39 6.46 16.43; H194 3.73 7.70 15.29", "the path's end": "Al100 1.73 5.22 11.31; Al109 3.59 3.11 11.73; Al110 2.65 7.74 11.76; O114 1.67 6.53 12.68; O128 3.38 4.64 12.80; H135 -0.94 8.52 15.29; H151 4.24 5.12 12.66; Al155 2.45 5.69 14.05; C156 -0.80 4.90 15.81; C157 0.62 4.75 16.36; C158 0.62 3.77 17.54; C159 1.59 4.32 15.25; H160 -1.49 5.28 16.57; H161 -0.84 5.56 14.94; H162 -1.18 3.92 15.50; H163 0.93 5.73 16.75; H164 1.62 3.68 17.98; H165 0.32 2.77 17.19; H166 -0.08 4.07 18.32; H167 1.22 3.36 14.84; H168 2.54 4.02 15.74; C169 1.69 10.03 16.99; C170 0.66 9.89 15.86; C171 -0.24 11.11 15.79; C172 -0.16 8.61 16.05; H173 2.34 9.16 17.04; H174 2.31 10.92 16.84; H175 1.18 10.13 17.95; H176 1.23 9.78 14.92; H177 0.33 12.03 15.63; H178 -0.98 11.02 14.98; H179 -0.80 11.23 16.73; H180 -0.66 8.61 17.02; H181 0.47 7.72 15.99; C182 5.53 7.54 16.67; C183 4.98 6.59 15.60; C184 5.24 5.14 16.00; C185 3.48 6.84 15.33; H186 6.60 7.39 16.83; H187 5.37 8.58 16.38; H188 5.01 7.38 17.62; H189 5.56 6.77 14.68; H190 4.90 4.44 15.23; H191 6.30 4.95 16.19; H192 4.70 4.89 16.92; H193 2.97 6.71 16.30; H194 3.33 7.90 15.09"}, "run_times": ["search for the step's paths with the learned potential PET-MAD and D3(BJ) (194 atoms): 10,411 s on 16 vCPUs (Intel Xeon).", "first guesses at the step's saddles with the learned potential PET-MAD and D3(BJ) (194 atoms): 940 s on 16 vCPUs (AMD EPYC).", "searches for saddles and their ends with a learned potential, and not DFT, 3 runs (194 atoms): 55 to 274 s each on one shared H100.", "turning groups about their bonds, with no energies: 8 s on 4 vCPUs (Intel Xeon).", "relaxations with a learned potential, and not DFT, 2 runs (180 to 194 atoms): 45 to 52 s each on one shared H100.", "checks of the proposed structures with the learned potential PET-MAD and D3(BJ), 2 runs (194 atoms): 85 to 517 s each on 8 vCPUs (AMD EPYC).", "r²SCAN+rVV10 relaxation in VASP, with the learned potential PET-MAD choosing the steps, 13 runs (154 to 194 atoms): 351 to 1,018 s each on 32 vCPUs (AMD EPYC, Intel Xeon).", "r²SCAN+rVV10 single point in VASP, after a rough start in RPBE, 18 runs (154 to 194 atoms): 306 to 1,391 s each on 32 vCPUs (AMD EPYC, Intel Xeon).", "r²SCAN+rVV10 relaxation of a molecule in VASP, with the learned potential PET-MAD choosing the steps, 6 runs (14 to 40 atoms): 128 to 8,448 s each on 8 vCPUs (AMD EPYC).", "r²SCAN+rVV10 single point of a molecule in VASP, after a rough start in RPBE, 4 runs (14 to 40 atoms): 97 to 541 s each on 8 vCPUs (AMD EPYC).", "r²SCAN+rVV10 search for saddles and their ends in VASP, with the learned potential PET-MAD choosing the steps, 2 runs (194 atoms): 11,616 to 19,771 s each on 32 vCPUs (AMD EPYC, Intel Xeon).", "search for the lowest product with the learned potential PET-MAD and D3(BJ) (194 atoms): 1,038 s on 16 vCPUs (AMD EPYC).", "relaxations with the learned potential PET-MAD and D3(BJ) (180 atoms): 375 s on 16 vCPUs (AMD EPYC).", "rev-vdW-DF2 single point in VASP, after a rough start in RPBE, 9 runs (154 to 194 atoms): 142 to 400 s each on 16 vCPUs (AMD EPYC, Intel Xeon).", "RPBE single point in VASP, after a rough start in RPBE, 9 runs (154 to 194 atoms): 195 to 452 s each on 16 vCPUs (AMD EPYC, Intel Xeon).", "HSE06-D3(BJ) single point in VASP, after a rough start in RPBE, 9 runs (154 to 194 atoms): 786 to 1,559 s each on 32 vCPUs (AMD EPYC, Intel Xeon).", "rev-vdW-DF2 single point of a molecule in VASP, after a rough start in RPBE, 2 runs (14 to 40 atoms): 113 to 236 s each on 8 vCPUs (AMD EPYC).", "RPBE single point of a molecule in VASP, after a rough start in RPBE, 2 runs (14 to 40 atoms): 25 to 123 s each on 8 vCPUs (AMD EPYC, Intel Xeon).", "HSE06-D3(BJ) single point of a molecule in VASP, after a rough start in RPBE, 2 runs (14 to 40 atoms): 39 to 191 s each on 8 vCPUs (AMD EPYC, Intel Xeon).", "r²SCAN+rVV10 force constants by finite differences in VASP, 9 runs (154 to 194 atoms): 4,406 to 15,847 s each on 32 vCPUs (AMD EPYC, Intel Xeon).", "r²SCAN+rVV10 force constants by finite differences in VASP, 2 runs (14 to 40 atoms): 1,338 to 11,348 s each on 8 vCPUs (AMD EPYC, Intel Xeon)."]}